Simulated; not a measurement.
{"step": "SiH2I2* → SiHI2* + H*", "covered_by": "I*, 7 in the cell, or 5.6 a nm²", "face": "tetragonal MoSi₂(112)", "about": "Part of a network of reactions for the thermal atomic layer deposition of MoSi2 on itself. The slab was cut from the crystal at rev-vdW-DF2's lattice (a = 3.215, c = 7.867 Å), and is 8.3 Å thick, with its lowest 57% of atoms held and Si outermost. In rev-vdW-DF2 it had the lowest surface energy of 19 endings of 9 low-index faces that aren't polar, each in its smallest cell, at chemical potentials midway between those of the film's equilibria with its two neighbouring solids. In rev-vdW-DF2's tests of this slab with Cl, CO and an adatom, a finer k-mesh than the energies' moved an energy of adsorption by up to 0.02 eV (1.8%), a wider cell (where the site was the same) by 0.03 eV (2.3%), and more held layers by 0.09 eV (7.4%), where the percentages are of those energies' mean size. Its outer atoms shift off their symmetric places, in patterns that lie within 0.02 eV a cell of one another. The film is taken to be this form of the crystal, though it may grow in another, or be amorphous.", "method": "Plane-wave PAW DFT in our DFT code. rev-vdW-DF2 made the structures and vibrations, from starts that learned potentials proposed, and r²SCAN+rVV10, optB88-vdW and RPBE are single points on those structures. optB88-vdW is close kin to rev-vdW-DF2, so their agreement shows little. RPBE has no dispersion, so it binds large fragments too weakly, to the slab and to each other. A star marks what is adsorbed. Energies are electronic, with no zero-point energy unless they say so. PET-MAD ran with D3 dispersion. The slab is Mo24Si60, with its lowest 48 atoms held, in a cell of 1.24 nm² by 27.5 Å, with a dipole correction. Its k-mesh is 2×2 shifted for structures and 3×3 for energies, which are extrapolated from a Gaussian smearing of 0.2 eV. Each energy had a search for lower electronic states. rev-vdW-DF2's also tested for a magnet, and the other methods have spin only where it found one. In a bond or a structure the slab's atoms are marked (s) and the layer's (l), and z is from the slab's highest atom under the layer alone. Atoms count as bonded within 1.22 times the sum of their covalent radii plus 0.1 Å, and hollows of different stacking aren't told apart. Wavenumbers are with the slab held still, so by the reduced mass the stretch of a bond to one of its atoms is too low, by up to about half where that atom is much the lighter. The layer is held still too, so the stretch of a heavy atom's bond to one of its light atoms can be several times too low. The layer's copies are spectators, and whatever the equation names is added to them. Every structure has that same count, which stay whole on the slab but are arranged anew, and its energy is taken against the layer alone, as its own search arranged it, which needn't be the lowest way. What is added can squeeze the spectators into the rest of a small cell, which can cost more than on a wide face at this coverage. Only a metal atom that is added, bare or in a complex, may bond to spectators, and not if one of its ligands is their like. Any other bond to one counts as another species, and so as another step. Whether such a layer would form, or last at a process's temperature, isn't tested here. Each reactant and product is at its lowest found, in a cell of its own with the whole layer. But SiH2I2* was sought by landing the free molecule, so a lower form may lie behind a barrier. A path may pass through such a form, and the values still count from the given one.", "the_layer_alone_in_rev-vdW-DF2": {"copies_by_their_bonds": {"I to 1 Si": 6, "I to 1 Mo and 2 Si": 1}, "it_rebuilds_the_face": "It moves atoms of the slab by up to about 1.0 Å."}, "search": "The learned potential PET-MAD began 18 scans and 40 guesses with the bonds half made, tried tops in 112 further arrangements of the spectators, and refined the lowest. A further search put DFT's top on the clean face among the spectators. Another search began from a low pose of SiH2I2* that DFT had relaxed. DFT tried only the lowest few paths, and a lower one may exist. Moves between sites, of the spectators too, are taken to be faster than the step.", "known_errors": ["Against 15 barriers of small molecules on Ru, Rh, Ir and NiAl, derived from measurements (three are those of functionals that match molecular beams, one of them RPBE), the mean absolute error was 0.41 eV (46% of the mean size) in rev-vdW-DF2, 0.50 (55%) in r²SCAN+rVV10, 0.35 (39%) in optB88-vdW and 0.16 (18%) in RPBE. On average rev-vdW-DF2 put the 7 from the gas 0.56 eV (77%) too low, the 5 splittings on the surface 0.29 eV (31%) too low and the 3 recombinations 0.28 eV (22%) too high. In rev-vdW-DF2, 29 differences between them of over 0.2 eV (0.87 on average) were 58% off, and 86% had the right sign. So rev-vdW-DF2 missed our pass mark (0.2 eV and 25%, with differences under 50% off and 85% right in sign). RPBE met it. Trends between faces are barely tested. No measured case had a halogen, a precursor or a large ligand, or was on Mo or a silicide.", "That check is of clean faces. Among spectators only two values were checked, water's binding among O on Ru and CO's barrier to burning among O on Rh (with 0.44 of a layer, against the measured 0.5), and the mean absolute error was 0.18 eV (20% of the mean size) in rev-vdW-DF2, 0.33 (37%) in r²SCAN+rVV10, 0.18 (21%) in optB88-vdW and 0.27 (30%) in RPBE. These are too few for a pass.", "A lower arrangement may exist. A fragment that is no step's reactant has seldom had such a start.", "Of 161 random states and tops on covered faces, a search twice as long from another seed found one lower by over 0.1 eV for 29 (18%), by 1.12 eV at most, and only a higher one for 25. It found one for 1 of the 2 that had none.", "In 14 random cases with no spin in the narrower cells, VASP's r²SCAN+rVV10 gave the saddles' heights over their two ends within 0.008 eV of this program's on average (1.0% of their mean size), and 0.04 eV at worst."], "outcome": "The top is a saddle that was converged on DFT's forces, with a negative curvature along its mode. DFT relaxations from its two sides gave the structures before and after it. Those could stop at 0.05 eV/Å, so either may be a shelf and no true minimum.", "top_above_the_reactants_eV": {"covered": {"rev-vdW-DF2": 1.46, "r²SCAN+rVV10": 1.47, "optB88-vdW": 1.6, "RPBE": 2.53, "range": "1.07 eV, 61% of their mean size (0.14 eV without RPBE)"}, "clean": {"rev-vdW-DF2": 0.23, "r²SCAN+rVV10": 0.29, "optB88-vdW": 0.26, "RPBE": 0.32}}, "top_above_the_free_molecule_eV": {"covered": {"rev-vdW-DF2": 0.97, "r²SCAN+rVV10": 0.93, "optB88-vdW": 0.97, "RPBE": 2.79, "range": "1.86 eV, 131% of their mean size (0.04 eV without RPBE)", "signs": "agree"}, "clean": {"rev-vdW-DF2": -0.41, "r²SCAN+rVV10": -0.35, "optB88-vdW": -0.45, "RPBE": 0.49}}, "top_above_the_products_eV": {"covered": {"rev-vdW-DF2": 1.28, "r²SCAN+rVV10": 1.38, "optB88-vdW": 1.28, "RPBE": 1.24, "range": "0.14 eV, 11% of their mean size (0.10 eV without RPBE)"}, "clean": {"rev-vdW-DF2": 1.45, "r²SCAN+rVV10": 1.66, "optB88-vdW": 1.49, "RPBE": 1.51}}, "reaction_energy_eV": {"covered": {"rev-vdW-DF2": 0.18, "r²SCAN+rVV10": 0.09, "optB88-vdW": 0.32, "RPBE": 1.29, "range": "1.20 eV, 255% of their mean size (0.23 eV without RPBE)", "signs": "agree"}, "clean": {"rev-vdW-DF2": -1.22, "r²SCAN+rVV10": -1.36, "optB88-vdW": -1.23, "RPBE": -1.18}}, "rise_of_the_top_from_the_clean_face_eV": {"rev-vdW-DF2": 1.38, "r²SCAN+rVV10": 1.28, "optB88-vdW": 1.41, "RPBE": 2.3, "range": "1.02 eV, 64% of their mean size (0.13 eV without RPBE)", "signs": "agree"}, "rates": {"about": "By transition-state theory, at kT/h over the highest in free energy of the top and the two sides, with no tunnelling, diffusion or count of equivalent paths. Where two fragments meet, a constant is per site, and is to be multiplied by both coverages. The adsorbate's atoms vibrate harmonically on a rigid slab, with imaginary modes and those under 50 cm⁻¹ raised to that, which understates the entropy of what is loosely bound. They leave out the layer's own vibrations and the entropy of its arrangements.", "°C": [200, 300, 400], "forward": {"rev-vdW-DF2_zero_point_change_to_the_top_eV": -0.11, "rev-vdW-DF2_prefactor_over_the_top_at_300_°C_per_s": "7.7e+12", "log10_rate_constant_per_s": {"rev-vdW-DF2": [-1.5, 1.0, 2.9], "r²SCAN+rVV10": [-1.6, 1.0, 2.8], "optB88-vdW": [-3.0, -0.2, 1.8], "RPBE": [-12.9, -8.4, -5.2], "range": [11.4, 9.4, 8.1], "range_without_RPBE": [1.5, 1.2, 1.1]}}, "backward": {"rev-vdW-DF2_zero_point_change_to_the_top_eV": -0.07, "rev-vdW-DF2_prefactor_over_the_top_at_300_°C_per_s": "1.8e+13", "log10_rate_constant_per_s": {"rev-vdW-DF2": [0.3, 2.6, 4.2], "r²SCAN+rVV10": [-0.8, 1.7, 3.5], "optB88-vdW": [0.3, 2.6, 4.2], "RPBE": [0.7, 3.0, 4.5], "range": [1.5, 1.3, 1.0], "range_without_RPBE": [1.1, 0.9, 0.7]}}, "from_the_gas": {"about": "Of an ideal gas that is trapped at every collision, and then either leaves or takes this step, on 15 sites a nm². It assumes a free way to where the path begins, which may be a ready hole in the layer, so the real chance may be orders of magnitude lower.", "collisions_per_site_and_s_at_10_Pa": [4800.0, 4400.0, 4000.0], "log10_chance_per_collision_if_the_way_in_is_free": {"rev-vdW-DF2": [-14.0, -12.1, -10.7], "r²SCAN+rVV10": [-13.5, -11.7, -10.4], "optB88-vdW": [-13.9, -12.0, -10.7], "RPBE": [-33.4, -28.1, -24.4], "range": [19.9, 16.4, 14.0], "range_without_RPBE": [0.5, 0.4, 0.3]}}}, "in_rev-vdW-DF2": {"apart": {"SiH2I2*": "it lies clear of the slab", "H*": "H to 1 Mo and 1 Si", "SiHI2*": "Si to 1 Si"}, "along_the_path": {"before": {"eV_against_the_top_on_the_structures_mesh": -1.18, "parting_Si2–H4_Å": 1.49, "bonded": "it lies clear of the slab"}, "top": {"eV_against_the_top_on_the_structures_mesh": 0.0, "parting_Si2–H4_Å": 2.18, "bonded": "H to 1 Si"}, "after": {"eV_against_the_top_on_the_structures_mesh": -1.0, "parting_Si2–H4_Å": 2.99, "bonded": "Si to 1 Si; H to 1 Mo and 1 Si"}}, "at_the_top": {"bonds_to_the_slab_Å": {"H4–Si(s)": [1.66]}, "own_bonds_Å": {"I1–Si2": 2.53, "Si2–H3": 1.5, "Si2–I5": 2.5}, "bader_charge_e": -0.47, "bader_charges_e": {"I1": -0.38, "Si2": 1.37, "H3": -0.62, "H4": -0.41, "I5": -0.42}, "work_function_eV": {"the_layer_alone": 5.22, "with_it": 5.14}, "wavenumbers_cm-1": "1014i 33 39 46 51 57 89 126 281 330 577 631 705 1330 2087", "to_the_nearest_spectators_Å": ["Si2–I(l) 3.42", "I1–I(l) 3.70", "I5–I(l) 3.84"], "structure_Å": "I1 0.00 0.00 2.63; Si2 0.72 2.42 2.59; H3 -0.42 3.12 3.27; H4 0.94 3.48 0.69; I5 2.50 2.55 4.35; Si(s) 0.17 2.47 -0.38; I(l) -2.33 2.58 1.06; I(l) -1.09 -3.52 2.28; I(l) 3.67 0.55 1.29"}}, "notes": ["In RPBE the reactant lies above the free molecule at this structure, so barriers and rates from that state mean little there."], "doubts": ["Some of these results are doubtful; see the notes after them."], "notes_on_the_results": {"doubts": ["SiH2I2*, with the layer, moves an atom of the slab by about 0.98 Å, so it doesn't simply lie on the face as that was cut.", "H*, with the layer, moves an atom of the slab by about 0.96 Å, so it doesn't simply lie on the face as that was cut.", "SiHI2*, with the layer, moves an atom of the slab by about 0.88 Å, so it doesn't simply lie on the face as that was cut.", "In rev-vdW-DF2 1 of 5 starts of SiHI2* on the clean face didn't stay as they were. The lowest of those became SiHI* + I*, 0.23 eV below the given state, which may be short-lived.", "The top, with the layer, moves an atom of the slab by about 0.81 Å, so it doesn't simply lie on the face as that was cut."]}, "run_times": ["a search for a fragment's layers with the learned potential PET-MAD (102 atoms): 2,400 s on 16 vCPUs (AMD EPYC).", "anneals by molecular dynamics, and relaxations with a learned potential, and not DFT (91 atoms): 99 s on one shared H100.", "relaxations with a learned potential, and not DFT (91 atoms): 2 s on one shared H100.", "rev-vdW-DF2 relaxation of a slab in our DFT code, 5 runs (91 atoms): 82 to 114 s each on 16 vCPUs (AMD EPYC, Intel Xeon).", "rev-vdW-DF2 single point on a slab in our DFT code, with a search for lower electronic states, 4 runs (91 to 96 atoms): 32 to 467 s each on 16 vCPUs (AMD EPYC, Intel Xeon).", "a search for a fragment's poses with the learned potential PET-MAD (89 atoms): 543 s on 16 vCPUs (AMD EPYC).", "a search for a step's saddles with the learned potential PET-MAD, 4 runs (89 to 96 atoms): 793 to 3,073 s each on 16 vCPUs (AMD EPYC, Intel Xeon).", "a search for a fragment's poses among spectators with the learned potential PET-MAD (96 atoms): 1,001 s on 16 vCPUs (Intel Xeon).", "rev-vdW-DF2 search for a saddle and its ends in our DFT code, with the learned potential PET-MAD choosing the steps, 2 runs (96 atoms): 1,094 to 1,168 s each on 16 vCPUs (AMD EPYC, Intel Xeon).", "r²SCAN+rVV10 single point on a slab in our DFT code, with a search for lower electronic states, 2 runs (91 to 96 atoms): 152 to 289 s each on 16 vCPUs (AMD EPYC).", "optB88-vdW single point on a slab in our DFT code, with a search for lower electronic states, 2 runs (91 to 96 atoms): 70 to 135 s each on 16 vCPUs (AMD EPYC, Intel Xeon).", "RPBE single point on a slab in our DFT code, with a search for lower electronic states, 2 runs (91 to 96 atoms): 62 to 124 s each on 16 vCPUs (Intel Xeon).", "rev-vdW-DF2 force constants of an adsorbate by finite differences in our DFT code (96 atoms): 929 s on 16 vCPUs (Intel Xeon)."]}